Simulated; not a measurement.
{"what": "The least recoil energy that knocks O off a surface, as in sputtering and in the ion step of plasma atomic layer etching", "surface": "fluorinated anatase TiO₂(001), with 4.7 terminal F per nm²", "kick": "It's given to the O atom, along the outward normal.", "series": "Other records change the material, its ending, the modifier, its coverage, the kicked atoms or the angle.", "method": "Born–Oppenheimer molecular dynamics in plane-wave PAW DFT, with r²SCAN in VASP, a cutoff of 400 eV and no dipole correction. It has Γ alone, Gaussian smearing of 0.08 eV, whose free energy it follows, and the PAW files F, O and Ti_pv.", "search": "The kicked atoms are given one common velocity, and the rest start still, at 0 K. Velocity Verlet moves them on VASP's forces, with no thermostat and a time step that keeps each move under about 0.1 Å. As bonds stretch, the electrons are solved again from spin-polarised starts, and a lower state is taken. A trial near the threshold then goes back to about where that state became the lower. The energy that it still gains is added to the outward motion of the kicked atoms and their ligands. A trial ends once the leading atom has turned back, or has come clear, with whatever it carries, by 2.5 Å more than the covalent radii's sum and at least 4 Å, or by 0.8 Å less once it's over the whole slab and pulled by under 0.2 eV/Å. One that does neither in 1.6 ps or 700 steps, or that nears the slab's next image, counts as not leaving. One that is clear counts as leaving if it has energy to spare. That is its kinetic energy along the normal, less the binding that remains and the numerical drift of the total energy, of which a hot molecule, or one with atoms that weren't kicked, is charged only its rise's share. The binding comes from the slab and the fragment calculated apart, each neutral and as it stands. Kicks are tried until one that takes it off and one that doesn't lie within 6%. That assumes that a stronger kick never does less, which can fail where the atom runs into others or can take them with it. Where that seemed likely, a weaker kick was tried too.", "limits": "This is one site and one direction, and counts only the first flight. What leaves is taken to be neutral, and the electrons stay in their lowest state that was found. Their total spin is free to change, which a real flight may be too quick for, and would then cost more. There are no vibrations, which would spread the threshold, and no spin–orbit coupling, which would lower it for a heavy open-shell atom. It isn't the ion energy at which sputtering begins, since an ion passes on only part of its energy, and that has to be turned outwards.", "check_against_measurements": "Three thresholds in r²SCAN were checked against electron-beam damage. A threshold's largest part is the energy to free an atom, which was checked by 24 elements' cohesive energies, without zero-point or spin–orbit terms. In r²SCAN those are a mean of 0.36 eV (6%) off, and the differences between elements 0.51 eV (25%), of which 94% have the right sign. The three thresholds meet the marks that were set beforehand, and those differences miss theirs, of 20%. Neither check has a surface of this sort, so it's unchecked.", "slab": "Ti₃₆F₁₂O₆₆, over 128 Å². The slab was cut from the bulk crystal, with 4 trilayers, of which the lowest 2 are held. In every third row of its Ti–O–Ti bridges each O was exchanged for two F, at places that were sought with the learned potential PET-MAD and ranked in r²SCAN+rVV10. Its back has the same ending, which is held too. The spacing of the opened rows is this cell's, and the slab leaves out the real clean face's reconstruction. Its lattice is r²SCAN+rVV10's, from our DFT code. Its free atoms were relaxed in r²SCAN in VASP, to a largest force of 0.04 eV/Å.", "threshold_in_r²SCAN": {"eV": 13.2, "between_eV": [13.05, 13.44], "found": "as the middle of those two kicks, to within 1.5%", "the_O_leaves_just_above_it_as": "O", "ratio_to_the_frozen_removal_energy": 1.54}, "the_kicked_atoms": {"about": "In r²SCAN, before the kick. Bonds are judged by distance, up to 1.25 times the covalent radii's sum, but none is counted between a compound's cations, and only one for an H on a non-metal. Bader's charges scatter by about 0.1 e between like atoms.", "kicked_mass_Da": 16.0, "depth_of_the_O_under_the_highest_atom_Å": 1.9, "bonds_to_the_rest_Å": {"O–Ti": [1.96, 1.96, 2.0]}, "Bader_charges_e": {"the_kicked_O": -1.17, "mean_of_the_atoms_that_hold_it": {"Ti": 2.28}}, "the_slab's_gap_on_these_k_points_eV": 2.87}, "frozen_removal_energy": {"about": "The energy to take the kicked atoms far away with every atom frozen, theirs and the slab's, as single points on the r²SCAN structure. The slab and the free atoms are each neutral, and each the lowest that a few starting spins led to. The other methods start from r²SCAN's electronic states, and only rVV10 has long-range dispersion. Nothing relaxes, so it's more than a desorption energy.", "eV": {"r²SCAN": 8.62, "r²SCAN+rVV10": 8.72, "PBEsol": 8.94, "RPBE": 7.89, "HSE06": 8.31}, "the_methods": "agree that it costs energy", "spread_eV": 1.05, "spread_%_of_r²SCAN's": 12.1, "moments_in_r²SCAN_μB": {"free O": 2, "the slab that is left": 0.0}}, "trials_in_r²SCAN": [{"kick_eV": 12.37, "outcome": "the O turned back", "after_fs": 154, "steps_calculated": 90, "highest_rise_Å": 3.22, "gained_by_changes_of_spin_state_eV": 0.03, "drift_of_the_total_energy_%_of_the_kick": 1.8}, {"kick_eV": 13.05, "outcome": "the O turned back", "after_fs": 112, "steps_calculated": 75, "highest_rise_Å": 3.8, "gained_by_changes_of_spin_state_eV": 0.08, "drift_of_the_total_energy_%_of_the_kick": 0.8}, {"kick_eV": 13.44, "outcome": "O leaves", "after_fs": 83, "steps_calculated": 57, "highest_rise_Å": 4.48, "kinetic_energy_along_the_normal_eV": 0.41, "binding_that_remains_eV": 0.12, "spare_eV": 0.24, "gained_by_changes_of_spin_state_eV": 0.06, "drift_of_the_total_energy_%_of_the_kick": 0.4}, {"kick_eV": 15.46, "outcome": "O leaves", "after_fs": 49, "steps_calculated": 53, "highest_rise_Å": 4.3, "kinetic_energy_along_the_normal_eV": 3.56, "binding_that_remains_eV": 0.11, "spare_eV": 3.4, "gained_by_changes_of_spin_state_eV": 0.01, "drift_of_the_total_energy_%_of_the_kick": 0.3}], "the_slowest_flight_that_left": {"about": "In r²SCAN, after the kick of 13.44 eV. The rise, the kinetic energy and the pull are along the normal, for the centre of mass of the kicked atoms with any ligands that hung on them, less any that have broken away. Their moment is that within the PAW spheres, which hold only part of it.", "columns": ["fs", "rise_Å", "kinetic_energy_eV", "the_cell's_potential_energy_eV", "pull_back_eV_per_Å", "moment_μB"], "rows": [[4.3, 0.54, 12.27, 1.18, 3.64, 0.0], [8.93, 1.07, 9.73, 3.57, 5.82, 0.0], [13.35, 1.52, 6.93, 5.88, 6.54, 0.0], [19.82, 2.04, 4.55, 7.29, 3.25, 0.8], [27.53, 2.56, 3.01, 7.81, 2.72, 0.95], [36.82, 3.05, 1.84, 8.75, 1.94, 1.14], [48.29, 3.53, 1.09, 10.05, 1.2, 1.26], [65.35, 4.06, 0.58, 11.14, 0.7, 1.33]], "hardest_pull_eV_per_Å": 6.55, "at_a_rise_of_Å": 1.43, "as_O_comes_clear": {"angle_from_the_normal_deg": 35, "kinetic_energy_of_its_sideways_motion_eV": 0.2, "kinetic_energy_of_the_slab_eV": 1.6, "largest_move_of_an_atom_of_the_slab_Å": 1.11}}, "least_energy_of_a_particle_that_could_give_the_kick": {"about": "By the kinematics of one elastic head-on collision, from the r²SCAN threshold. They hold only for one direct hit from behind the atom, as by an electron that has crossed a thin foil, and aren't thresholds for a plasma's ions.", "an_ion_eV": {"He": 20.7, "Ne": 13.4, "Ar": 16.2, "Kr": 24.6, "Xe": 34.2}, "an_electron_keV": 88.9}, "tests_of_the_method": {"The frozen removal energy in r²SCAN on a shifted 2×2 mesh": {"eV": 8.65, "difference_eV": 0.03, "difference_%": 0.3}}, "structure": {"about": "In Å, with atoms counted from 0.", "cell": [[11.325, 0.0, 0.0], [0.0, 11.325, 0.0], [0.0, 0.0, 24.1]], "symbols": ["F", "F", "F", "F", "F", "F", "O", "O", "O", "O", "O", "O", "Ti", "Ti", "Ti", "Ti", "Ti", "Ti", "Ti", "Ti", "Ti", "O", "O", "O", "O", "O", "O", "O", "O", "O", "O", "O", "O", "O", "O", "O", "O", "O", "O", "Ti", "Ti", "Ti", "Ti", "Ti", "Ti", "Ti", "Ti", "Ti", "O", "O", "O", "O", "O", "O", "O", "O", "O", "O", "O", "O", "O", "O", "O", "O", "O", "O", "Ti", "Ti", "Ti", "Ti", "Ti", "Ti", "Ti", "Ti", "Ti", "O", "O", "O", "O", "O", "O", "O", "O", "O", "O", "O", "O", "O", "O", "O", "O", "O", "O", "Ti", "Ti", "Ti", "Ti", "Ti", "Ti", "Ti", "Ti", "Ti", "O", "O", "O", "O", "O", "O", "F", "F", "F", "F", "F", "F"], "positions": [[7.544, 4.325, 2.0], [11.319, 6.907, 2.008], [3.768, 4.335, 2.008], [3.769, 6.906, 2.009], [11.319, 4.337, 2.009], [7.546, 6.896, 2.016], [7.543, 9.63, 2.818], [11.322, 9.633, 2.818], [3.769, 9.632, 2.819], [11.318, 1.609, 2.819], [3.77, 1.609, 2.82], [7.545, 1.607, 2.821], [7.544, 3.295, 3.405], [11.32, 7.946, 3.406], [3.77, 7.946, 3.407], [3.77, 3.296, 3.407], [11.319, 3.296, 3.407], [7.545, 7.944, 3.408], [11.319, 11.283, 3.589], [7.544, 11.28, 3.59], [3.769, 11.283, 3.59], [9.432, 3.503, 3.857], [5.658, 3.503, 3.857], [1.882, 3.5, 3.858], [1.882, 7.74, 3.858], [5.657, 7.74, 3.858], [9.433, 7.743, 3.859], [9.432, 11.28, 3.949], [1.882, 11.284, 3.949], [5.657, 11.283, 3.949], [7.545, 3.715, 5.383], [11.32, 3.714, 5.383], [3.77, 3.715, 5.383], [11.32, 7.528, 5.384], [7.545, 7.529, 5.384], [3.77, 7.529, 5.384], [11.32, 11.285, 5.504], [7.545, 11.282, 5.504], [3.769, 11.283, 5.504], [9.433, 3.74, 5.813], [1.884, 3.74, 5.813], [5.659, 3.74, 5.813], [9.433, 7.505, 5.814], [1.882, 7.504, 5.814], [5.657, 7.505, 5.814], [9.432, 11.286, 5.899], [5.657, 11.286, 5.899], [1.882, 11.285, 5.899], [1.882, 5.622, 6.229], [9.433, 5.622, 6.229], [5.658, 5.622, 6.229], [5.657, 1.847, 6.27], [9.431, 1.847, 6.27], [1.882, 1.847, 6.27], [1.881, 9.396, 6.271], [5.657, 9.396, 6.272], [9.433, 9.396, 6.272], [9.442, 11.284, 7.876], [1.868, 11.284, 7.876], [5.66, 11.284, 7.874], [5.66, 3.742, 7.821], [1.869, 3.743, 7.823], [9.443, 3.743, 7.823], [1.869, 7.508, 7.863], [5.66, 7.508, 7.861], [9.442, 7.508, 7.863], [1.879, 1.867, 8.216], [5.658, 1.867, 8.214], [9.434, 1.867, 8.216], [1.88, 9.381, 8.319], [5.658, 9.381, 8.314], [9.432, 9.381, 8.32], [1.881, 5.633, 8.278], [9.431, 5.634, 8.28], [5.658, 5.632, 8.275], [3.767, 1.854, 8.613], [11.319, 1.854, 8.623], [7.548, 1.855, 8.615], [3.767, 9.421, 8.746], [11.318, 9.42, 8.763], [7.548, 9.42, 8.75], [3.767, 5.597, 8.704], [7.547, 5.598, 8.708], [11.319, 5.598, 8.718], [1.883, 1.866, 10.184], [5.657, 1.867, 10.176], [9.431, 1.867, 10.186], [9.428, 9.58, 10.308], [1.886, 9.58, 10.304], [5.657, 5.43, 10.235], [5.657, 9.587, 10.285], [1.886, 5.437, 10.25], [9.428, 5.438, 10.253], [3.771, 1.86, 10.539], [11.32, 1.86, 10.547], [7.543, 1.861, 10.54], [11.319, 9.822, 10.758], [7.54, 5.215, 10.701], [3.773, 5.215, 10.696], [3.773, 9.822, 10.751], [7.54, 9.823, 10.755], [11.32, 5.217, 10.702], [11.322, 3.528, 11.304], [3.781, 3.526, 11.298], [7.53, 3.526, 11.302], [3.782, 0.201, 11.308], [7.529, 0.201, 11.31], [11.322, 0.201, 11.318], [11.325, 8.833, 12.208], [7.499, 6.272, 12.103], [3.817, 8.837, 12.202], [3.816, 6.273, 12.095], [7.498, 8.84, 12.21], [11.324, 6.278, 12.101]], "held_atoms": [0, 1, 2, 3, 4, 5, 6, 7, 8, 9, 10, 11, 12, 13, 14, 15, 16, 17, 18, 19, 20, 21, 22, 23, 24, 25, 26, 27, 28, 29, 30, 31, 32, 33, 34, 35, 36, 37, 38, 39, 40, 41, 42, 43, 44, 45, 46, 47, 48, 49, 50, 51, 52, 53, 54, 55, 56], "kicked_atoms": [87], "direction_of_the_kick": [0, 0, 1], "moves_of_over_0.2_Å_by_the_end_of_the_trial_at_13.44_eV": {"O 63": [-0.17, 0.06, 0.08], "O 79": [-0.49, -0.09, 0.92], "O 80": [0.51, -0.09, 0.95], "O 87": [-0.06, 1.24, 4.48], "Ti 96": [0.04, -0.1, 0.59], "Ti 100": [-0.01, -0.1, 0.61], "O 106": [0.08, -0.04, 0.22], "O 107": [-0.09, -0.05, 0.21], "F 108": [1.09, -0.22, 0.06], "F 112": [-1.04, -0.23, 0.04]}}, "run_times": ["r²SCAN relaxation in VASP (114 atoms): 916 s on 32 vCPUs (AMD EPYC).", "single point in VASP (r²SCAN), 6 runs (113 to 114 atoms): 135 to 1,269 s each on 32 vCPUs (AMD EPYC, Intel Xeon).", "single points of a free atom or molecule in VASP, in several spin states (r²SCAN) (1 atoms): 37 s on 16 vCPUs (AMD EPYC).", "a leg of a r²SCAN trajectory in VASP, 17 runs (114 atoms): 2,665 to 8,573 s each on 32 vCPUs (AMD EPYC, Intel Xeon).", "single points in VASP (r²SCAN, r²SCAN+rVV10, PBEsol, RPBE), 2 runs (113 to 114 atoms): 155 to 173 s each on 32 vCPUs (AMD EPYC).", "single points of a free atom or molecule in VASP, in several spin states (r²SCAN, r²SCAN+rVV10, PBEsol, RPBE) (1 atoms): 45 s on 16 vCPUs (AMD EPYC).", "r²SCAN single point in VASP, with Bader's charges by critic2 (114 atoms): 170 s on 32 vCPUs (AMD EPYC).", "single points in VASP (r²SCAN, HSE06), 2 runs (113 to 114 atoms): 813 to 933 s each on 32 vCPUs (AMD EPYC).", "single points of a free atom or molecule in VASP, in several spin states (r²SCAN, HSE06) (1 atoms): 55 s on 16 vCPUs (AMD EPYC)."]}